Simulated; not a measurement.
{"formula": "KTaO3", "space_group": "Pm-3m", "property": "the elastic constants, and the bulk, shear and Young's moduli, in a hybrid", "method": {"name": "small strains in a hybrid, starting from the crystal as relaxed in PBE0", "program": "dft", "run_in": "PBE0", "as_run": ["The DFT code strained the relaxed crystal in PBE0. Its stresses are corrected for a coarse k-mesh by runs of r²SCAN."], "in_general": "The crystal is strained slightly along each independent direction, in the hybrid that relaxed it and its own magnetic order. Each cell's atoms are relaxed on a coarse k-mesh, and r²SCAN's change of stress on a fine one corrects for that, except in a magnetic or correlated insulator, or where a strain nearly closes r²SCAN's gap. The moduli are Hill's means at 0 K. The DFT code relaxes the crystal and each strained cell's atoms, and gives the stresses. Our own scripts combine them and fit the constants."}, "notes": ["The DFT code strained the relaxed crystal in PBE0. Its stresses are corrected for a coarse k-mesh by runs of r²SCAN."], "values": {"bulk_modulus_in_GPa": 213, "shear_modulus_in_GPa": 137, "Young's_modulus_in_GPa": 339}, "structure": {"cell": {"a": 3.986}, "sites": [["K", "1a", 0, 0, 0], ["Ta", "1b", 0.5, 0.5, 0.5], ["O", "3c", 0, 0.5, 0.5]], "relaxed_in": "PBE0", "starting_structure": "a measured one from the Crystallography Open Database"}, "notes_on_the_results": {"notes": ["Elastic constants in GPa (atoms relaxed under strains of about 1%): C₁₁ = 468, C₁₂ = 85.4, C₄₄ = 110.", "A polycrystal, by Hill's mean: bulk modulus 213 GPa, shear modulus 137 GPa, Young's modulus 339 GPa, Poisson's ratio 0.23.", "Held at the hybrid's lattice and not its own, and with its atoms relaxed, r²SCAN gives a bulk modulus of 212 GPa and a shear modulus of 136 GPa."]}, "run_times": {"this_calculation": ["r²SCAN relaxation in a fixed cell for the elastic constants, 3 runs (5 atoms, 250 k-points, 1 step): 3 to 5 s each on 4 vCPUs (AMD EPYC), summing to 12 s.", "PBE0 relaxation in a fixed cell for the elastic constants, 2 runs (5 atoms, 5×5×5 k-mesh, 1 step): 7 s each on 16 vCPUs (AMD EPYC).", "r²SCAN single point for the elastic constants, 4 runs (5 atoms): from 2 s (5×5×5 k-mesh) to 3 s (250 k-points) on 4 vCPUs (AMD EPYC), summing to 9 s.", "Together these used 5.1 vCPU-minutes."]}}